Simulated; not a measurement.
{"formula": "Sr2Pd4Zn3In", "space_group": "P-4m2", "property": "plasma frequency and Fermi velocity", "method": {"name": "r²SCAN", "program": "The DFT code and BoltzTraP2 26.3.1", "known_error": "In our tests on 28 metals, its plasma frequencies missed the measured ones by 13% in the median and were mostly too high, most of all in the magnets Fe and FeSn, at 1.7 and 2.6 times the measured."}, "notes": ["BoltzTraP2 interpolated the bands from 654 irreducible k-points. The sums over the Fermi surface are at 300 K, without spin–orbit coupling. The plasma frequency is Drude's, unscreened. All electrons are taken to have one mean free path λ, which isn't calculated. Correlations that make electrons heavier are left out."], "structure": {"cell": {"a": 4.353, "c": 10.79}, "sites": [["Sr", "2g", 0, 0.5, 0.2364], ["Pd", "1a", 0, 0, 0], ["Pd", "1b", 0.5, 0.5, 0], ["Pd", "2g", 0, 0.5, 0.6428], ["Zn", "1c", 0.5, 0.5, 0.5], ["Zn", "2g", 0, 0.5, 0.8778], ["In", "1d", 0, 0, 0.5]], "relaxed_in": "r²SCAN", "starting_structure": "a calculated one from the Alexandria database"}, "values": {"plasma_frequency_eV": 4.49, "rms_fermi_velocity_1e5_m_per_s": 6.42, "resistivity_times_mean_free_path_1e-16_ohm_m2": 17.0, "lowest_plasma_frequency_eV": 3.92, "highest_plasma_frequency_eV": 4.76, "resistivity_times_mean_free_path_along_best_axis_1e-16_ohm_m2": 15.2, "resistivity_times_mean_free_path_along_worst_axis_1e-16_ohm_m2": 22.4}, "ground_state": {"method": "r²SCAN", "program": "dft", "energy_above_hull_meV_per_atom": 44, "magnetic_order": "none"}, "notes_on_the_results": {"notes": ["The plasma frequency is 4.76 eV in the ab plane and 3.92 along c, with a root mean square of 4.49. On their own k-mesh, these sums have 0.38 states per eV and atom at the Fermi level.", "The resistivity times λ is 15.2 × 10⁻¹⁶ Ω m² in the ab plane and 22.4 along c, with a harmonic mean of 17.0."]}, "run_times": {"this_property": ["r²SCAN single point with band energies (10 atoms, 256 k-points, bands at 50 k-points): 40 s on 4 vCPUs (Intel Xeon).", "r²SCAN single point with band energies, 6 runs (10 atoms, 256 k-points): from 24 s (bands at 105 k-points) to 55 s (bands at 654 k-points) on 16 vCPUs, summing to 3.4 min.", "BoltzTraP2, band interpolation and Boltzmann transport, 4 runs (10 atoms, 8 bands): from 6 s (252 irreducible k-points) to 9 s (654 irreducible k-points) on 4 vCPUs (AMD EPYC), summing to 31 s.", "Together these used 59 vCPU-minutes."]}}